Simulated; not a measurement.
{"formula": "LaFeSi", "space_group": "P4/nmm", "property": "phonon spectrum", "method": {"name": "harmonic phonons by finite displacements in r²SCAN", "program": "The DFT code for the forces and phonopy 4.13 for the interpolation, with our own scripts for the force constants and sums", "known_error": "In our tests on crystals that r²SCAN makes magnetic metals, the highest optical frequency at Γ, without any longitudinal shift, was typically 4% from the measured one and at worst 19% (12 crystals), but it gave a stable ferromagnet (hcp Co) a large imaginary mode in two programs."}, "notes": ["The force constants are from frozen waves at 10 distinct wavevectors, on a superlattice that is at least 11 Å across.", "Its magnetic state has less symmetry than its space group, as has any distortion that comes with it, which can split modes, and where it makes two kinds of one named point, the softer is listed.", "The electrons are smeared by 0.15 eV, which weakens any anomaly that comes from the Fermi surface.", "The sums over the modes are given whether or not the crystal survives to each temperature, and leave out anharmonicity, thermal expansion, the electrons' part and the spins' part.", "The k-points can move a metal's low modes far: in our tests a denser mesh raised one by half in one metal, and made a large imaginary one real in another.", "An instability that the Fermi surface causes between the calculated wavevectors could be missed, as could a weak one to a uniform strain.", "The Debye temperature is that of a Debye spectrum with the same mean frequency, and can lie far from the usual one, which rests on the sound waves.", "The dispersion's lines are in the reciprocal axes of the conventional cell, and run from Γ up to the wave that doubles the primitive cell. A point with * is interpolated, which is least sure for the lowest branches, and can make a real mode imaginary. The moments make some equivalent directions unlike. Each line is only one of those, and its indices don't say which.", "The remaining notes are on the crystal's structure and ground state.", "r²SCAN puts the magnetic metals Cr, Fe and Co too low in energy beside many of their compounds, so one that has been made can seem unstable, most of all where that element is among its competing phases.", "r²SCAN can give a metal moments that are too large, or that the real one lacks, and can choose the wrong order."], "caution": "The crystal's structure or ground state is in some doubt; see the notes after the results.", "values": {"has_imaginary_modes": false, "highest_frequency_cm-1": 335, "optical_frequencies_at_gamma_cm-1": [91, 94, 101, 111, 138, 153, 154, 180, 192, 227, 296, 314, 315, 324, 332], "frequencies_at_zone_boundary_cm-1": {"Z": [35, 36, 59, 75, 78, 89, 105, 139, 143, 151, 179, 185, 229, 294, 312, 315, 322, 335], "X": [52, 52, 89, 89, 98, 98, 117, 117, 142, 142, 186, 186, 270, 270, 311, 311, 323, 323], "R": [71, 71, 87, 87, 102, 102, 118, 118, 148, 148, 186, 186, 271, 271, 309, 309, 325, 325], "M": [81, 85, 98, 100, 107, 108, 123, 133, 154, 185, 185, 202, 283, 284, 285, 298, 322, 323], "A": [83, 89, 92, 92, 93, 94, 119, 146, 149, 180, 185, 198, 284, 285, 286, 296, 320, 322]}, "dispersion_cm-1": {"(ζ, 0, 0)": {"ζ = 0": [0, 0, 0, 91, 94, 101, 111, 138, 153, 154, 180, 192, 227, 296, 314, 315, 324, 332], "ζ = 1/8*": [22, 29, 44, 91, 95, 96, 107, 137, 152, 153, 181, 192, 230, 295, 314, 315, 323, 331], "ζ = 1/4*": [44, 53, 76, 84, 87, 97, 104, 133, 147, 152, 182, 190, 239, 291, 312, 315, 322, 327], "ζ = 3/8*": [56, 57, 82, 82, 95, 98, 109, 126, 142, 148, 184, 188, 253, 283, 310, 314, 323, 324], "ζ = 1/2": [52, 52, 89, 89, 98, 98, 117, 117, 142, 142, 186, 186, 270, 270, 311, 311, 323, 323]}, "(ζ, ζ, 0)": {"ζ = 0": [0, 0, 0, 91, 94, 101, 111, 138, 153, 154, 180, 192, 227, 296, 314, 315, 324, 332], "ζ = 1/8*": [32, 40, 58, 93, 95, 96, 110, 141, 148, 155, 181, 191, 230, 294, 316, 320, 321, 326], "ζ = 1/4": [61, 67, 86, 89, 99, 100, 122, 136, 150, 166, 186, 187, 242, 288, 312, 313, 319, 326], "ζ = 3/8*": [78, 79, 93, 97, 105, 108, 121, 133, 156, 180, 184, 196, 262, 285, 301, 301, 322, 325], "ζ = 1/2": [81, 85, 98, 100, 107, 108, 123, 133, 154, 185, 185, 202, 283, 284, 285, 298, 322, 323]}, "(0, 0, ζ)": {"ζ = 0": [0, 0, 0, 91, 94, 101, 111, 138, 153, 154, 180, 192, 227, 296, 314, 315, 324, 332], "ζ = 1/8*": [11, 11, 20, 89, 92, 99, 110, 138, 152, 153, 180, 191, 227, 296, 314, 314, 323, 333], "ζ = 1/4*": [22, 22, 38, 84, 87, 96, 108, 139, 149, 152, 180, 189, 228, 295, 313, 315, 323, 334], "ζ = 3/8*": [31, 32, 53, 78, 81, 92, 105, 139, 145, 151, 179, 186, 228, 294, 312, 315, 322, 335], "ζ = 1/2": [35, 36, 59, 75, 78, 89, 105, 139, 143, 151, 179, 185, 229, 294, 312, 315, 322, 335]}}, "density_of_states": {"bin_width_cm-1": 20, "percent_of_modes": [0, 1, 4, 6, 18, 8, 7, 11, 1, 11, 0, 1, 2, 3, 6, 10, 11]}, "mean_frequency_cm-1": 179, "mean_frequency_by_element_cm-1": {"La": 97, "Fe": 172, "Si": 267}, "debye_temperature_of_the_mean_frequency_K": 343, "widest_gap_cm-1": 25, "branch_groups": [{"branches": 12, "range_cm-1": [0, 202], "kinetic_energy_percent": {"La": 49, "Fe": 41}}, {"branches": 6, "range_cm-1": [227, 335], "kinetic_energy_percent": {"Si": 81, "Fe": 18}}], "zero_point_energy_meV_per_atom": 33.2, "vibrational_free_energy_meV_per_atom": {"50 K": 33, "100 K": 29, "200 K": 9, "298 K": -20, "600 K": -154, "1000 K": -391}, "vibrational_entropy_J_per_K_mol_atoms": {"50 K": 3.9, "100 K": 11.8, "200 K": 24.6, "298 K": 33.5, "600 K": 50.2, "1000 K": 62.8}, "isochoric_heat_capacity_J_per_K_mol_atoms": {"50 K": 7.6, "100 K": 15.1, "200 K": 21.3, "298 K": 23.1, "600 K": 24.5, "1000 K": 24.8}, "isochoric_specific_heat_at_298_K_J_per_g_K": 0.311, "mean_on_site_force_constant_N_per_m": {"La": 86, "Fe": 115, "Si": 128}, "rms_displacement_along_one_axis_at_298_K_Å": {"La": 0.092, "Fe": 0.1, "Si": 0.096}, "rms_displacement_along_one_axis_at_0_K_Å": {"La": 0.038, "Fe": 0.047, "Si": 0.052}, "rms_displacement_by_axis_at_298_K_Å": {"La": {"c": 0.097, "perpendicular to c": 0.09}, "Fe": {"c": 0.097, "perpendicular to c": 0.101}, "Si": {"c": 0.114, "perpendicular to c": 0.085}}}, "structure": {"origin_choice": 2, "cell": {"a": 4.194, "c": 7.048}, "sites": [["La", "2c", 0.25, 0.25, 0.3192], ["Fe", "2a", 0.75, 0.25, 0], ["Si", "2c", 0.25, 0.25, 0.8272]], "relaxed_in": "r²SCAN", "starting_structure": "a calculated one from the Materials Project"}, "ground_state": {"method": "r²SCAN", "program": "dft", "energy_above_hull_meV_per_atom": 62, "magnetic_order": "antiferromagnetic"}, "notes_on_the_results": {"notes": ["The zone's boundary is listed only where a wave doubles the cell. The softest mode there has 56% of its kinetic energy on La, 30% on Fe and 14% on Si, and moves the atoms mostly perpendicular to c.", "The forces are those of its calculated antiferromagnetic order at 0 K.", "The remaining notes are on the crystal's structure and ground state.", "In its magnetic order, a distortion strains the crystal by up to 0.8%, which is averaged out in the structure that is given."]}, "run_times": {"this_property": ["r²SCAN single point, 38 runs (spin-polarised): from 28 s (12 atoms, 432 k-points) to 7.0 min (24 atoms, 216 k-points) on 16 vCPUs (AMD EPYC), summing to 2.3 h.", "phonopy, phonon spectrum and thermal properties from given force constants (6 atoms): 2 s on 4 vCPUs (AMD EPYC).", "phonopy, phonon density of states from given force constants (6 atoms): 2 s on 4 vCPUs (AMD EPYC).", "phonopy, phonon dispersion from given force constants (6 atoms): 2 s on 4 vCPUs (AMD EPYC).", "Together these used 37 vCPU-hours."]}}